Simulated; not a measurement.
{"material": "Pd(111) on YTaO₄(−111) (M′-fergusonite structure)", "family": "metal films on oxides and halides", "design": {"metal": "Pd(111)", "substrate": "YTaO4(-111)"}, "interface": "Pd(111) on YTaO₄(−111) (M′-fergusonite structure)", "metal_structure": "fcc", "model": "A clean film on a clean face, at 0 K. It is strained to a common cell with at least six of its atoms to a layer, and never to a smaller one or a multiple of that, even where the two lattices match, so it usually meets the face at many different sites. The work of adhesion is the work to part them, or twice the metal's surface energy if that is less. The contact angle follows from it by the Young–Dupré equation.", "method": "r²SCAN+rVV10 with PAW at 450 eV, in the DFT code. The learned potential PET-MAD searched for the face's reconstruction and the film's placing, and DFT relaxed the lowest that it found, with the ceramic's lower half held and the film's outer layers rigid. There is no dipole correction. Each material's crystal and surface energy, and an insulator's band edges, were calculated once beforehand, and aren't among this design's timed runs.", "check_against_measurements": {"summary": "The work of adhesion was compared with published wetting, mostly read at second hand (Harding 1970, Ogino 1973, Li 1992, Gladkikh 2015, and others). Nearly all is of liquid drops, whose works were divided by 0.78, the median ratio of the liquids' measured tensions to the calculated surface energies. On 46 pairs, changes were 0.73 J/m² off, against 0.84 for predicting none, but changes of substrate alone were no better than predicting none, and Fe, Co and Ni on silica came out about 1 J/m² too low. So the least change is supported only for a change of metal. A single contact angle, fitted to all pairs, does better, at 0.60. Pairs that reacted in the laboratory were left out, though some are allowed here, such as Ti on MgO. The angle was not scored, and the height and the barrier are unchecked. Three pairs that were found later, on Y₂O₃ and BaTiO₃, were missed by 0.4 to 0.6 J/m², and leave those figures nearly as they are. Only 16 of the listed crystals were compared, so the rest are unchecked, as are films of Sb, Bi and compounds.", "properties": {"work of adhesion": {"bar": "missed, with an error in a change of 0.73 J/m² where at most 0.45 was allowed, and 73% of signs right where 80% were needed", "least_change_taken_as_resolved": "0.8 J/m²"}}, "failed": {"a work of adhesion's change between two substrates": "an error in a change of 0.68 J/m², against a bar of 0.45 and 0.60 for predicting no change"}}, "warnings": ["There is no Hubbard U, and no spin unless the metal is a magnet, so electrons that pass to the oxide's cations are poorly described."], "work_of_adhesion_J_per_m2": 1.11, "work_to_part_J_per_m2": 1.11, "work_to_part_before_sides_relax_J_per_m2": 1.45, "work_to_part_by_PET_MAD_J_per_m2": 0.7, "given_back_as_sides_relax_J_per_m2": {"film": 0.03, "ceramic": 0.32}, "contact_angle_degrees": 114, "metal_surface_energy_J_per_m2": 1.89, "ceramic_surface_energy_mean_of_both_faces_J_per_m2": 1.17, "first_layer_above_highest_ceramic_atom_angstrom": 1.99, "first_layer_to_nearest_ceramic_atom": {"Pd–O": {"least_angstrom": 2.13, "mean_angstrom": 2.62, "film_atoms": 7, "film_atoms_near_the_least": 3, "near_means_within_angstrom": 0.35}, "Pd–Ta": {"least_angstrom": 2.67, "mean_angstrom": 3.54, "film_atoms": 7, "film_atoms_near_the_least": 1, "near_means_within_angstrom": 0.35}, "Pd–Y": {"least_angstrom": 3.22, "mean_angstrom": 3.59, "film_atoms": 7, "film_atoms_near_the_least": 4, "near_means_within_angstrom": 0.35}}, "in_the_top_angstrom_of_a_cell_of_the_bare_face": "4 O", "area_angstrom2": 46.2, "film_principal_strains": [0.059, -0.0496], "angle_as_laid_between_film_shortest_in_plane_bond_and_face_shortest_repeat_degrees": 21.2, "k_mesh": [4, 4, 1], "electron_barrier_with_HSE06_edges_eV": 2.55, "ceramic_HSE06_gap_on_its_mesh_eV": 5.75, "barrier_range_over_the_middle_atoms_eV": 0.33, "barrier_definition": "The bulk's HSE06 conduction edge, lined up on the electrostatic potential at the slab's middle atoms, less the slab's r²SCAN+rVV10 Fermi level. The range is the span of those atoms' line-ups. That span is between single sites of a thin, relaxed slab, and isn't the mean's error. In 173 test designs the innermost atoms alone moved the mean by at most about 0.25 eV.", "bulk_HSE06_and_r2SCAN_edges_seconds_on_16_CPUs": 59, "crystals": ["YTaO₄ is indexed in P2/c, with a = 5.103 Å, b = 5.430 Å, c = 5.291 Å, β = 96.4°, as DFT relaxed it. It started from the Crystallography Open Database's entry 1535553, which PET-MAD relaxed first."], "structure_relaxed_by_PET_MAD": {"cell_angstrom": [[6.927, 0.0, 0.0], [3.322, 6.67, 0.0], [0.0, 0.0, 28.207]], "elements": ["O", "O", "O", "O", "Ta", "Y", "Y", "Ta", "O", "O", "O", "O", "O", "O", "O", "O", "Ta", "Y", "Y", "Ta", "O", "O", "O", "O", "O", "O", "O", "O", "Ta", "Y", "Y", "Ta", "O", "O", "O", "O", "Pd", "Pd", "Pd", "Pd", "Pd", "Pd", "Pd", "Pd", "Pd", "Pd", "Pd", "Pd", "Pd", "Pd", "Pd", "Pd", "Pd", "Pd", "Pd", "Pd", "Pd", "Pd", "Pd", "Pd", "Pd", "Pd", "Pd", "Pd"], "positions_angstrom": [[5.484, 6.025, 5.5], [9.308, 6.428, 5.918], [4.481, 2.156, 5.817], [7.283, 2.596, 6.27], [4.143, 5.379, 6.612], [2.456, 1.751, 6.638], [7.542, 4.918, 6.705], [5.84, 1.455, 6.784], [2.725, 4.014, 6.606], [5.454, 4.443, 7.593], [0.782, 0.296, 7.666], [4.092, 0.344, 7.735], [5.765, 1.886, 8.756], [2.425, 2.093, 8.892], [7.867, 4.472, 8.924], [3.652, 4.917, 9.601], [4.082, 0.858, 9.661], [5.743, 4.022, 9.783], [0.618, 0.554, 9.878], [2.281, 3.725, 9.991], [6.04, 6.329, 10.078], [5.44, 0.104, 10.723], [3.961, 2.507, 10.761], [7.474, 2.659, 10.885], [2.183, 4.189, 11.903], [5.672, 4.324, 12.113], [0.955, 0.131, 12.17], [3.613, 0.507, 12.984], [7.405, 3.1, 12.822], [9.061, 6.286, 12.964], [3.906, 2.817, 13.032], [5.524, 5.914, 13.236], [6.0, 1.928, 13.3], [1.847, 2.374, 13.835], [7.362, 4.769, 13.837], [3.851, 4.994, 13.989], [12.851, 9.163, 15.958], [10.415, 8.199, 15.978], [14.889, 7.288, 15.95], [12.459, 6.339, 15.92], [13.373, 12.043, 15.939], [17.78, 11.146, 15.962], [15.348, 10.105, 16.013], [14.445, 8.79, 18.223], [11.995, 7.829, 18.236], [9.547, 6.858, 18.192], [14.016, 5.94, 18.231], [14.903, 11.643, 18.246], [12.438, 10.708, 18.206], [16.922, 9.743, 18.228], [16.045, 8.408, 20.461], [13.591, 7.455, 20.461], [11.137, 6.502, 20.461], [8.683, 5.549, 20.461], [16.479, 11.266, 20.461], [14.025, 10.313, 20.461], [11.571, 9.36, 20.461], [13.062, 9.043, 22.707], [10.608, 8.09, 22.707], [15.082, 7.137, 22.707], [12.628, 6.184, 22.707], [13.496, 11.901, 22.707], [17.97, 10.948, 22.707], [15.516, 9.996, 22.707]]}, "structure_relaxed_by_DFT": {"cell_angstrom": [[6.927, 0.0, 0.0], [3.322, 6.67, 0.0], [0.0, 0.0, 28.207]], "elements": ["O", "O", "O", "O", "Ta", "Y", "Y", "Ta", "O", "O", "O", "O", "O", "O", "O", "O", "Ta", "Y", "Y", "Ta", "O", "O", "O", "O", "O", "O", "O", "O", "Ta", "Y", "Y", "Ta", "O", "O", "O", "O", "Pd", "Pd", "Pd", "Pd", "Pd", "Pd", "Pd", "Pd", "Pd", "Pd", "Pd", "Pd", "Pd", "Pd", "Pd", "Pd", "Pd", "Pd", "Pd", "Pd", "Pd", "Pd", "Pd", "Pd", "Pd", "Pd", "Pd", "Pd"], "positions_angstrom": [[5.484, 6.025, 5.5], [9.308, 6.428, 5.918], [4.481, 2.156, 5.817], [7.283, 2.596, 6.27], [4.143, 5.379, 6.612], [2.456, 1.751, 6.638], [7.542, 4.918, 6.705], [5.84, 1.455, 6.784], [2.725, 4.014, 6.606], [5.454, 4.443, 7.593], [0.782, 0.296, 7.666], [4.092, 0.344, 7.735], [5.765, 1.886, 8.756], [2.425, 2.093, 8.892], [7.867, 4.472, 8.924], [3.652, 4.917, 9.601], [4.082, 0.858, 9.661], [5.743, 4.022, 9.783], [0.618, 0.554, 9.878], [2.28, 3.721, 9.997], [6.039, 6.325, 10.064], [5.442, 0.103, 10.71], [3.96, 2.51, 10.755], [7.478, 2.66, 10.868], [2.176, 4.208, 11.886], [5.673, 4.318, 12.091], [0.951, 0.136, 12.15], [3.617, 0.531, 12.932], [7.404, 3.117, 12.799], [9.073, 6.3, 12.957], [3.92, 2.841, 13.025], [5.546, 5.929, 13.222], [6.013, 1.934, 13.29], [1.86, 2.407, 13.806], [7.347, 4.794, 13.802], [3.847, 4.998, 13.946], [12.804, 9.188, 15.925], [10.362, 8.229, 15.961], [14.848, 7.319, 15.962], [12.427, 6.377, 15.853], [13.337, 12.072, 15.898], [17.73, 11.18, 15.942], [15.302, 10.118, 15.994], [14.441, 8.787, 18.198], [11.992, 7.828, 18.192], [9.54, 6.847, 18.163], [14.007, 5.923, 18.197], [14.894, 11.654, 18.198], [12.44, 10.702, 18.164], [16.915, 9.742, 18.195], [16.056, 8.378, 20.407], [13.602, 7.425, 20.407], [11.149, 6.473, 20.407], [8.695, 5.52, 20.407], [16.49, 11.237, 20.407], [14.037, 10.284, 20.407], [11.583, 9.331, 20.407], [13.074, 9.013, 22.654], [10.62, 8.061, 22.654], [15.094, 7.108, 22.654], [12.64, 6.155, 22.654], [13.508, 11.872, 22.654], [17.982, 10.919, 22.654], [15.528, 9.966, 22.654]]}, "run_times": ["search of a film's placings with PET-MAD (64 atoms): 36 s on 16 vCPUs (AMD EPYC).", "r²SCAN+rVV10 relaxation of a slab, 5 runs (28 to 64 atoms): 50 to 229 s each on 16 vCPUs (AMD EPYC, Intel Xeon).", "r²SCAN+rVV10 levels of a slab (64 atoms): 54 s on 16 vCPUs (AMD EPYC)."]}